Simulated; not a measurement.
{"formula": "CoTe6O13", "space_group": "P-1", "property": "orbital make-up of the electronic states", "method": {"name": "r²SCAN+U (U = 2.3 eV on Co), with Löwdin's projections of the states", "program": "our DFT code", "known_error": "In our tests on eleven compounds of Cr to Ni, VASP's U, which acts on other orbitals than our DFT code's, gave the d states 1 to 9 points more of the valence edge, in one made the lowest empty state another band's, and moved the d states' centre up by up to 0.4 eV and the anion's p down by up to 0.6 in the five where those were compared, while another choice of orbitals often changes a share by 10 to 60% of itself."}, "notes": ["Our DFT code projects the states on free atoms' orbitals, made orthogonal by Löwdin's method, and our own script averages over energy, so counts and shares are approximate.", "A shell's centre is the mean energy of the middle 80% of its filled states, over all its element's atoms, and its marks are the means around their 10% and 90% points. Its count includes its share of the bonds, so a formally empty shell has one too.", "What a shell has below the lowest energy that is counted, as in the 2s bands of N, O and F, is left out, so its count can be short.", "Energies are from the valence-band top, and states are counted down to −12 eV, or −17 for Te 5s. A shell may have gaps between its marks, so its centre is a mean and needn't be a level. Weight in a distant band can pull a mark far out, and the centre too.", "The U lowers the filled states of the shell that it acts on and raises the empty ones, so these figures depend on its size.", "The shares of the highest filled and the lowest empty state are means over any states that are degenerate with them. Those within 0.3 eV can differ, since a flatter band nearby can outweigh that state.", "The rest of the states lies in shells that aren't named, such as most elements' outer s, or in no orbital, as between the atoms. Most metals' empty p shells aren't projected on, so their neighbours' counts and shares take in part of that weight.", "These states are calculated without spin–orbit coupling, which would split Te 5p.", "The remaining notes are on the crystal's structure and ground state.", "The crystal's structure is within 0.1 Å of space group R-3.", "In our tests on oxides, the gap in r²SCAN with a U missed measured ones by 0.5 eV on average, and was about as often too wide as too narrow.", "r²SCAN+U can choose the wrong magnetic order, or give one to a crystal that really has none.", "With a U, an order of the d orbitals can distort a crystal far more than it really does."], "caution": "The crystal's structure or ground state is in some doubt; see the notes after the results.", "values": {"filled_shells": {"Co 3d": {"electrons_per_atom": 7.2, "centre_eV": -2.38, "lower_mark_eV": -5.0, "upper_mark_eV": -0.2}, "Te 5s": {"electrons_per_atom": 1.4, "centre_eV": -8.49, "lower_mark_eV": -11.6, "upper_mark_eV": -1.1}, "Te 5p": {"electrons_per_atom": 1.9, "centre_eV": -4.69, "lower_mark_eV": -7.1, "upper_mark_eV": -1.2}, "O 2p": {"electrons_per_atom": 5.0, "centre_eV": -3.2, "lower_mark_eV": -7.0, "upper_mark_eV": -1.1}}, "shares_within_0.3_eV_of_the_valence_band_top_percent": {"Co 3d": 47, "O 2p": 39, "Te 5p": 7, "Te 5s": 5, "the rest": 2}, "shares_within_0.3_eV_of_the_conduction_band_bottom_percent": {"Te 5p": 62, "O 2p": 14, "Co 3d": 6, "Te 5s": 1, "the rest": 16}, "shares_of_the_highest_filled_state_percent": {"Co 3d": 50, "O 2p": 38, "Te 5p": 5, "Te 5s": 4, "the rest": 2}, "shares_of_the_lowest_empty_state_percent": {"Te 5p": 67, "O 2p": 16, "Co 3d": 1, "the rest": 16}}, "structure": {"cell": {"a": 8.655, "b": 8.704, "c": 8.712, "alpha": 71.67, "beta": 71.95, "gamma": 71.95}, "sites": [["Co", "2i", 0.2429, 0.2452, 0.2425], ["Te", "2i", 0.03, 0.9204, 0.3236], ["Te", "2i", 0.0779, 0.6768, 0.9721], ["Te", "2i", 0.1683, 0.4857, 0.5584], ["Te", "2i", 0.3252, 0.0276, 0.9213], ["Te", "2i", 0.4383, 0.836, 0.5118], ["Te", "2i", 0.4873, 0.5578, 0.1672], ["O", "2i", 0.0468, 0.3805, 0.1331], ["O", "2i", 0.1031, 0.422, 0.3972], ["O", "2i", 0.1117, 0.8754, 0.8018], ["O", "2i", 0.1257, 0.1981, 0.8873], ["O", "2i", 0.1372, 0.0432, 0.3803], ["O", "2i", 0.1975, 0.6992, 0.4466], ["O", "2i", 0.1985, 0.8859, 0.1252], ["O", "2i", 0.2988, 0.5544, 0.804], ["O", "2i", 0.3821, 0.1329, 0.0449], ["O", "2i", 0.3973, 0.1033, 0.4216], ["O", "2i", 0.4134, 0.4118, 0.4122], ["O", "2i", 0.4209, 0.3969, 0.1033], ["O", "2i", 0.448, 0.195, 0.6997]], "relaxed_in": "r²SCAN+U (U = 2.3 eV on Co)", "starting_structure": "a measured one from the Crystallography Open Database"}, "ground_state": {"method": "r²SCAN+U", "program": "our DFT code", "energy_above_hull_meV_per_atom": 6, "magnetic_order": "antiferromagnetic"}, "notes_on_the_results": {"notes": ["The remaining notes are on the crystal's structure and ground state.", "The crystal's relaxation began in space group R-3 with 40 atoms in the primitive cell, and didn't keep that symmetry.", "The electrons with a U may settle in several states, and this is the lowest that a search found in this cell."]}, "run_times": {"this_property": ["Our DFT code, r²SCAN+U single point with density of states (40 atoms, 36 k-points, 7×7×7 k-mesh for the density of states, spin-polarised): 14 min on 16 vCPUs (AMD EPYC)."]}}